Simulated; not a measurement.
{"material": "AgMg(110) on Ti₂N(111) (anti-rutile structure)", "family": "metal films on conducting carbides and nitrides", "design": {"metal": "AgMg(110)", "substrate": "Ti2N(111)"}, "interface": "AgMg(110) on Ti₂N(111) (anti-rutile structure)", "metal_structure": "caesium chloride", "model": "A clean film on a clean face, at 0 K. It is strained to a common cell with at least six of its atoms to a layer, and never to a smaller one or a multiple of that, even where the two lattices match, so it usually meets the face at many different sites. The work of adhesion is the work to part them, or twice the metal's surface energy if that is less. The contact angle follows from it by the Young–Dupré equation.", "method": "r²SCAN+rVV10 with PAW at 450 eV, in the DFT code. The learned potential PET-MAD searched for the face's reconstruction and the film's placing, and DFT relaxed the lowest that it found, with the ceramic's lower half held and the film's outer layers rigid. There is no dipole correction. Each material's crystal and surface energy, and an insulator's band edges, were calculated once beforehand, and aren't among this design's timed runs.", "check_against_measurements": {"summary": "The work of adhesion was compared with published wetting, mostly read at second hand (Samsonov 1980, Xiao 1996, Nicholas 1998, Frage 2002, and others). Nearly all is of liquid drops, whose works were divided by 0.78, the median ratio of the liquids' measured tensions to the calculated surface energies. Only six pairs on these crystals were scored, too few for a verdict. Changes between Ag, Cu, Co and Ni on TiN were 0.89 J/m² off, against 1.68 for predicting none. The one change of substrate was 2.7 J/m² off, against a single doubtful angle for Co on ZrN, so the least change is supported only for a change of metal. On TiN and TiC, Ag, Cu, Co and Sn came out 0.5 to 1.2 J/m² too high. Pairs that reacted in the laboratory or were disputed were left out, though some are allowed here, such as Co on TiC. The angle was not scored, and the height is unchecked. Those six are all on the rock salt structure. Two that were found later, Cu on Mo₂C and Ag on Ti₂SnC, were missed by 0.1 and 0.2 J/m². The second was calculated to wet fully, so its value is just twice silver's surface energy. The other structures are unchecked, as are films of Sb, Bi and compounds.", "properties": {"work of adhesion": {"bar": "missed, with an error in a change of 1.30 J/m² where at most 0.45 was allowed, on 4 independent changes where 8 were needed", "least_change_taken_as_resolved": "1.5 J/m²"}}}, "warnings": ["The film is perfectly ordered, and none of its elements is let gather at a face. Its contact angle is only formal."], "caution": "Some of these results are doubtful; see the notes after them.", "work_of_adhesion_J_per_m2": 2.18, "work_to_part_J_per_m2": 2.19, "work_to_part_before_sides_relax_J_per_m2": 2.5, "work_to_part_by_PET_MAD_J_per_m2": 2.02, "given_back_as_sides_relax_J_per_m2": {"film": 0.24, "ceramic": 0.07}, "contact_angle_degrees": 0, "metal_surface_energy_J_per_m2": 1.09, "ceramic_surface_energy_mean_of_both_faces_J_per_m2": 2.54, "first_layer_above_highest_ceramic_atom_angstrom": 2.2, "first_layer_to_nearest_ceramic_atom": {"Ag–Ti": {"least_angstrom": 2.71, "mean_angstrom": 2.87, "film_atoms": 6, "film_atoms_near_the_least": 5, "near_means_within_angstrom": 0.35}, "Ag–N": {"least_angstrom": 2.49, "mean_angstrom": 3.18, "film_atoms": 6, "film_atoms_near_the_least": 2, "near_means_within_angstrom": 0.35}, "Mg–Ti": {"least_angstrom": 2.88, "mean_angstrom": 3.0, "film_atoms": 6, "film_atoms_near_the_least": 6, "near_means_within_angstrom": 0.35}, "Mg–N": {"least_angstrom": 2.18, "mean_angstrom": 2.7, "film_atoms": 6, "film_atoms_near_the_least": 4, "near_means_within_angstrom": 0.35}}, "in_the_top_angstrom_of_a_cell_of_the_bare_face": "2 N and 4 Ti", "area_angstrom2": 96.3, "film_principal_strains": [0.0593, -0.0088], "angle_as_laid_between_film_shortest_in_plane_bond_and_face_shortest_repeat_degrees": 0.0, "k_mesh": [5, 2, 1], "crystals": ["Ti₂N is indexed in P42/mnm, with a = 4.925 Å, c = 3.019 Å, as DFT relaxed it. It started from the Crystallography Open Database's entry 1100031, which PET-MAD relaxed first.", "AgMg is indexed in Pm-3m, with a = 3.288 Å, as DFT relaxed it. It started from the Crystallography Open Database's entry 1509456, which PET-MAD relaxed first."], "structure_relaxed_by_PET_MAD": {"cell_angstrom": [[5.776, 0.0, 0.0], [-1.044, 16.671, 0.0], [0.0, 0.0, 27.397]], "elements": ["Ti", "Ti", "Ti", "Ti", "Ti", "Ti", "Ti", "Ti", "Ti", "N", "N", "N", "Ti", "Ti", "Ti", "N", "N", "N", "Ti", "Ti", "Ti", "N", "N", "N", "Ti", "Ti", "Ti", "Ti", "Ti", "Ti", "Ti", "Ti", "Ti", "N", "N", "N", "Ti", "Ti", "Ti", "Ti", "Ti", "Ti", "Ti", "Ti", "Ti", "N", "N", "N", "Ti", "Ti", "Ti", "N", "N", "N", "Ti", "Ti", "Ti", "Ti", "Ti", "Ti", "Ti", "Ti", "Ti", "N", "N", "N", "Ti", "Ti", "Ti", "N", "N", "N", "Mg", "Mg", "Mg", "Mg", "Mg", "Mg", "Ag", "Ag", "Ag", "Ag", "Ag", "Ag", "Mg", "Mg", "Mg", "Mg", "Mg", "Mg", "Ag", "Ag", "Ag", "Ag", "Ag", "Ag", "Mg", "Mg", "Mg", "Mg", "Mg", "Mg", "Ag", "Ag", "Ag", "Ag", "Ag", "Ag", "Mg", "Mg", "Mg", "Mg", "Mg", "Mg", "Ag", "Ag", "Ag", "Ag", "Ag", "Ag"], "positions_angstrom": [[2.951, 2.21, 5.558], [4.528, 7.767, 5.558], [0.329, 13.324, 5.558], [0.097, 2.614, 5.78], [1.674, 8.171, 5.78], [3.251, 13.728, 5.78], [4.093, 4.924, 5.756], [-0.106, 10.481, 5.756], [1.471, 16.038, 5.756], [1.325, 1.003, 5.5], [2.902, 6.56, 5.5], [4.48, 12.117, 5.5], [1.266, 5.348, 5.914], [2.843, 10.905, 5.914], [4.42, 16.462, 5.914], [4.2, 3.179, 6.795], [0.001, 8.736, 6.795], [1.578, 14.293, 6.795], [1.386, 1.049, 7.736], [2.963, 6.606, 7.736], [4.54, 12.163, 7.736], [1.295, 5.35, 7.95], [2.872, 10.907, 7.95], [4.45, 16.464, 7.95], [4.272, 1.461, 7.94], [0.072, 7.018, 7.94], [1.65, 12.575, 7.94], [2.548, 3.717, 7.915], [4.126, 9.274, 7.915], [-0.073, 14.831, 7.915], [5.421, 4.132, 8.15], [1.222, 9.689, 8.15], [2.799, 15.246, 8.15], [2.622, 1.981, 9.091], [4.199, 7.538, 9.091], [0.0, 13.095, 9.091], [1.448, 5.346, 10.012], [3.005, 10.907, 10.015], [4.6, 16.458, 10.027], [2.772, 0.364, 10.403], [4.337, 5.905, 10.355], [0.129, 11.478, 10.394], [0.918, 2.495, 10.16], [2.488, 8.063, 10.147], [4.047, 13.608, 10.15], [5.528, 4.188, 10.243], [1.316, 9.758, 10.251], [2.892, 15.306, 10.254], [3.79, 3.06, 10.42], [-0.413, 8.636, 10.369], [1.139, 14.189, 10.423], [0.924, 0.894, 11.385], [2.483, 6.452, 11.358], [4.025, 12.003, 11.375], [-0.109, 4.162, 12.3], [1.418, 9.68, 12.323], [2.996, 15.236, 12.316], [2.926, 4.851, 12.581], [4.443, 10.352, 12.549], [0.277, 15.959, 12.607], [4.926, 1.331, 12.373], [0.703, 6.898, 12.34], [2.236, 12.436, 12.375], [3.94, 3.089, 12.601], [-0.327, 8.626, 12.46], [1.236, 14.187, 12.604], [2.196, 2.016, 12.657], [3.749, 7.549, 12.621], [-0.511, 13.125, 12.64], [4.753, 5.849, 12.549], [0.484, 11.387, 12.653], [3.181, 0.285, 12.679], [7.086, 14.143, 14.894], [2.352, 16.935, 14.906], [3.208, 19.837, 14.825], [6.335, 22.696, 14.997], [1.853, 25.582, 14.98], [5.107, 27.963, 14.845], [4.163, 14.423, 14.856], [5.15, 17.282, 14.919], [6.022, 19.997, 14.84], [3.404, 22.664, 15.081], [4.801, 25.211, 15.016], [8.027, 28.343, 14.848], [2.96, 12.903, 17.283], [4.785, 15.68, 17.255], [6.488, 18.447, 17.217], [2.19, 21.272, 17.276], [4.156, 24.018, 17.344], [6.072, 26.752, 17.332], [7.677, 15.6, 17.27], [3.593, 18.399, 17.209], [5.032, 21.239, 17.185], [7.056, 24.058, 17.332], [3.236, 26.841, 17.136], [5.817, 12.901, 17.158], [6.716, 14.285, 19.572], [2.691, 17.064, 19.572], [4.443, 19.842, 19.572], [6.194, 22.621, 19.572], [2.169, 25.399, 19.572], [3.921, 28.178, 19.572], [3.828, 14.285, 19.572], [5.58, 17.064, 19.572], [7.331, 19.842, 19.572], [3.306, 22.621, 19.572], [5.058, 25.399, 19.572], [6.809, 28.178, 19.572], [2.952, 12.896, 21.897], [4.704, 15.675, 21.897], [6.455, 18.453, 21.897], [2.43, 21.231, 21.897], [4.182, 24.01, 21.897], [5.933, 26.788, 21.897], [7.592, 15.675, 21.897], [3.567, 18.453, 21.897], [5.318, 21.232, 21.897], [7.07, 24.01, 21.897], [3.045, 26.788, 21.897], [5.841, 12.896, 21.897]]}, "structure_relaxed_by_DFT": {"cell_angstrom": [[5.776, 0.0, 0.0], [-1.044, 16.671, 0.0], [0.0, 0.0, 27.397]], "elements": ["Ti", "Ti", "Ti", "Ti", "Ti", "Ti", "Ti", "Ti", "Ti", "N", "N", "N", "Ti", "Ti", "Ti", "N", "N", "N", "Ti", "Ti", "Ti", "N", "N", "N", "Ti", "Ti", "Ti", "Ti", "Ti", "Ti", "Ti", "Ti", "Ti", "N", "N", "N", "Ti", "Ti", "Ti", "Ti", "Ti", "Ti", "Ti", "Ti", "Ti", "N", "N", "N", "Ti", "Ti", "Ti", "N", "N", "N", "Ti", "Ti", "Ti", "Ti", "Ti", "Ti", "Ti", "Ti", "Ti", "N", "N", "N", "Ti", "Ti", "Ti", "N", "N", "N", "Mg", "Mg", "Mg", "Mg", "Mg", "Mg", "Ag", "Ag", "Ag", "Ag", "Ag", "Ag", "Mg", "Mg", "Mg", "Mg", "Mg", "Mg", "Ag", "Ag", "Ag", "Ag", "Ag", "Ag", "Mg", "Mg", "Mg", "Mg", "Mg", "Mg", "Ag", "Ag", "Ag", "Ag", "Ag", "Ag", "Mg", "Mg", "Mg", "Mg", "Mg", "Mg", "Ag", "Ag", "Ag", "Ag", "Ag", "Ag"], "positions_angstrom": [[2.951, 2.21, 5.558], [4.528, 7.767, 5.558], [0.329, 13.324, 5.558], [0.097, 2.614, 5.78], [1.674, 8.171, 5.78], [3.251, 13.728, 5.78], [4.093, 4.924, 5.756], [-0.106, 10.481, 5.756], [1.471, 16.038, 5.756], [1.325, 1.003, 5.5], [2.902, 6.56, 5.5], [4.48, 12.117, 5.5], [1.266, 5.348, 5.914], [2.843, 10.905, 5.914], [4.42, 16.462, 5.914], [4.2, 3.179, 6.795], [0.001, 8.736, 6.795], [1.578, 14.293, 6.795], [1.386, 1.049, 7.736], [2.963, 6.606, 7.736], [4.54, 12.163, 7.736], [1.295, 5.35, 7.95], [2.872, 10.907, 7.95], [4.45, 16.464, 7.95], [4.272, 1.461, 7.94], [0.072, 7.018, 7.94], [1.65, 12.575, 7.94], [2.548, 3.717, 7.915], [4.126, 9.274, 7.915], [-0.073, 14.831, 7.915], [5.421, 4.132, 8.15], [1.222, 9.689, 8.15], [2.799, 15.246, 8.15], [2.622, 1.981, 9.091], [4.199, 7.538, 9.091], [0.0, 13.095, 9.091], [1.43, 5.354, 10.007], [2.994, 10.914, 10.016], [4.579, 16.474, 10.024], [2.733, 0.324, 10.358], [4.302, 5.864, 10.312], [0.105, 11.441, 10.352], [0.929, 2.486, 10.168], [2.503, 8.048, 10.153], [4.063, 13.601, 10.166], [5.519, 4.173, 10.225], [1.314, 9.743, 10.234], [2.883, 15.294, 10.236], [3.811, 3.012, 10.397], [-0.385, 8.593, 10.344], [1.164, 14.139, 10.4], [0.942, 0.874, 11.392], [2.505, 6.426, 11.361], [4.063, 11.975, 11.38], [-0.119, 4.119, 12.263], [1.423, 9.642, 12.284], [2.982, 15.202, 12.274], [2.92, 4.792, 12.567], [4.458, 10.303, 12.537], [0.262, 15.908, 12.588], [4.931, 1.29, 12.367], [0.719, 6.851, 12.325], [2.27, 12.401, 12.369], [3.945, 3.041, 12.589], [-0.315, 8.574, 12.445], [1.242, 14.144, 12.588], [2.185, 1.958, 12.676], [3.762, 7.497, 12.634], [-0.496, 13.062, 12.661], [4.755, 5.806, 12.536], [0.508, 11.336, 12.641], [3.174, 0.24, 12.667], [7.1, 14.123, 14.865], [2.413, 16.898, 14.879], [3.241, 19.779, 14.814], [6.396, 22.761, 14.994], [1.895, 25.649, 14.966], [5.223, 27.932, 14.821], [4.171, 14.522, 14.786], [5.205, 17.349, 14.874], [6.061, 20.085, 14.794], [3.486, 22.62, 15.007], [4.817, 25.19, 14.92], [8.146, 28.429, 14.816], [2.892, 12.918, 17.246], [4.804, 15.688, 17.208], [6.537, 18.467, 17.156], [2.204, 21.284, 17.222], [4.156, 24.024, 17.272], [6.09, 26.742, 17.306], [7.678, 15.607, 17.237], [3.66, 18.358, 17.2], [5.047, 21.233, 17.153], [7.069, 24.071, 17.32], [3.264, 26.859, 17.102], [5.72, 12.916, 17.085], [6.716, 14.288, 19.513], [2.691, 17.066, 19.513], [4.443, 19.844, 19.513], [6.194, 22.623, 19.513], [2.169, 25.401, 19.513], [3.921, 28.18, 19.513], [3.828, 14.288, 19.513], [5.58, 17.066, 19.513], [7.331, 19.844, 19.513], [3.306, 22.623, 19.513], [5.058, 25.401, 19.513], [6.809, 28.18, 19.513], [2.952, 12.898, 21.838], [4.704, 15.677, 21.838], [6.455, 18.455, 21.838], [2.43, 21.234, 21.838], [4.182, 24.012, 21.838], [5.933, 26.79, 21.838], [7.592, 15.677, 21.838], [3.567, 18.455, 21.838], [5.318, 21.234, 21.838], [7.07, 24.012, 21.838], [3.045, 26.79, 21.838], [5.841, 12.898, 21.838]]}, "work_of_adhesion_is_capped": "The calculated work to part is larger than the metal's own work of cohesion, so the work of adhesion is the latter. The work to part is the interface's, and a margin of under about 0.1 J/m² doesn't settle which would break first.", "notes_on_the_results": {"warnings": ["The first layer's atoms have moved sideways against one another by 0.8 Å in rms, so that layer has turned or rearranged under the rest of the film, and the results are for that structure. In PET-MAD this placing takes 2.02 J/m² to part, against a median of 1.99 for all 16."]}, "run_times": ["search of a film's placings with PET-MAD (120 atoms): 92 s on 16 vCPUs (AMD EPYC).", "r²SCAN+rVV10 relaxation of a slab, 5 runs (48 to 120 atoms): 69 to 882 s each on 16 vCPUs (AMD EPYC, Intel Xeon)."]}